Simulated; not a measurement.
{"defect": "a vacancy of O", "place": "8.8 Å from the electrode's outer plane at interface 2, in the monoclinic HfO₂", "stack": "monoclinic HfO₂(010) between W(110) electrodes", "series": ["A vacancy of O (3-fold in the interior), in a stack of monoclinic HfO₂(010) between W(110) electrodes, by its depth", "A vacancy of O in the middle of the oxide, for monoclinic HfO₂ between electrodes, by the electrode"], "model": "The clean cell has 243 atoms and an area of 107 Å², with sides of 10.6 and 10.2 Å. It repeats the electrode and the oxide with no vacuum, so it's a shorted capacitor with two interfaces, whose outer planes of metal are 21.1 Å apart. The electrode is 5 atomic planes of bcc W(110). It's strained by +1.9% and −1.6% in the plane, to fit the oxide, which has r²SCAN's lattice. The oxide has its exact formula, with no further oxygen for the electrode. From interface 1 to 2, its planes of 8 cations have 8, 16, 16, 16, 16, 16, 16 and 8 O atoms before, between and after them. The learned potential PET-MAD annealed its faces from 2200 K, with springs that kept the electrode whole and the layers from mixing. r²SCAN took the lowest of 3 such stacks, tried 14 local disturbances on it (none of the last round lowered it by over 0.06 eV), and relaxed its atoms and period. It is one model, and a real interface has many structures.", "method": "Plane-wave PAW DFT, with waves that fade out about a cutoff of 510 eV and end at 561, a shifted 2×2×1 k-mesh and 0.2 eV of Gaussian smearing, extrapolated to none. The meta-GGA r²SCAN and the screened hybrid HSE06 each relaxed all the atoms, and the meta-GGA LAK is a single point on r²SCAN's structures. Each functional's last run had a search for lower electronic states, and a free spin unless a note says otherwise. A hybrid gives the oxide the widest gap of these, and is the least suited to the metal. The learned potential PET-MAD relaxed 9 starts at this site. r²SCAN relaxed 1 of the resulting forms and the unrelaxed site, and then the lowest with its ions moved as for a higher and a lower charge. HSE06 began from r²SCAN's lowest, from any near rival of another charge, from the unrelaxed site, and with those moves if a level lay near the Fermi level. Before r²SCAN's lowest form was chosen, another learned potential relaxed 64 distortions of the best so far, which gave no new form to try. The lattice is the clean stack's. Every formation energy includes r²SCAN's step to a 4×4×1 mesh, which is +0.00 eV. The oxide's band edges are its bulk's in the same functional, lined up by the potential at its inner atoms. The cell is neutral, so any charge on the defect comes from the electrodes, whose Fermi level sets it. Every value is for this cell's 9.4 × 10¹³ defects per cm², with no correction to a lone defect. Inside the oxide that density favours smaller charges, lowers a positive defect's levels and raises a negative one's. No value has vibrations or temperature.", "known_errors": "Against 10 measured barriers for electrons, in stacks with stoichiometric interfaces, HSE06 was 1.34 eV off on average (42% of their size), mostly too low. That failed our check, as it did no better between like cases than predicting no change. Against 8 measured barriers for electrons, in stacks with oxidised interfaces, HSE06 was 0.80 eV off on average (25% of their size), mostly too low. That failed our check, as it did no better between like cases than predicting no change. A defect's shift of the barrier had the measured sign in 9 of 9 cases in HSE06, as a median over sites, though 7 of those medians were under 0.1 eV. No formation energy or size of a shift was checked. Where this model's barriers differ from a real gate's, a defect inside the oxide can take another charge there, and its energy differs by about its charge times that. In r²SCAN, doubling the cell's area (at one k-point) lowered the formation energies of charged defects inside the oxide by 0.07 to 0.21 eV in HfO₂ (four cases, averaging 3.5% of their mean size) and by 0.4 to 0.5 eV in SiO₂ (three, 23%). It moved two in amorphous Al₂O₃ by −0.1 and +0.7 eV, the second of which had rebuilt the small cell's glass, and two at an interface by up to 0.06 eV. A harder search, from other random starts, agreed within 0.02 eV in 22 of 23 sampled cases, and lowered one O vacancy in a glass by 1.4 eV (23%). Both used only PET-MAD. Further starts from another learned potential lowered 5 of 50 cases by over 0.1 eV, by a median of 0.4 eV (19%) and up to 4.8, and the method says whether this case had those. No search annealed, so a lower form can still be missed, above all in a glass.", "notes": ["In HSE06 charge 0 is only 0.08 eV higher.", "In LAK charge +1 is only 0.01 eV higher, and may well be the lower for a lone defect.", "In r²SCAN charge 0 is only 0.02 eV higher."], "conventions": "A formation energy exchanges atoms with O₂ molecules. Edges and peaks count from the Fermi level, and the near atoms' places from the defect, with z rising through the oxide from interface 1 to 2. The barrier runs from the Fermi level to the oxide's conduction edge, and HSE06's is for its own relaxed stack. The bands' shift fades towards a far electrode because the two are shorted. A peak is one in the density of Kohn–Sham states on the oxide's atoms near the defect, between −5 and +2.8 eV, and isn't a charge transition level. An orbital of both spins that lay wholly on those atoms would count as two states. The defect's charge state counts from the clean site, and is inferred from the count of electrons, the spin and the electrode's gain of Bader electrons, where those agree. Other charge states are given if they were found within 0.7 eV in r²SCAN, or 0.35 in HSE06. The electrode's gain is a tenth to four fifths of the charge, since the oxide's polarisation offsets part of it, and its outer layer can take part. The energy of moving this site's O atom elsewhere is the vacancy's formation energy plus that of the O in its new place, in a separate cell with r²SCAN's structure, so the two don't interact. A negative scavenging energy means that the electrode's interior would take it. An O that is added at the interface often takes another's site and pushes that one along it or into the oxide, so its energy depends on this model's structure.", "the_site_in_the_clean_stack_in_r²SCAN": [{"atom": "O178", "bonds_angstrom": ["Hf 2.03", "Hf 2.05", "Hf 2.13"], "bader_charge": -1.33}], "formation_energy_eV": {"HSE06": 6.46, "LAK": 6.73, "r²SCAN": 6.8}, "inferred_charge_state": {"HSE06": "+1", "LAK": "0", "r²SCAN": "+1"}, "other_charge_states_found_eV_higher": {"HSE06": {"0": 0.08}, "LAK": {"+1": 0.01}, "r²SCAN": {"0": 0.02}}, "scavenging_energies_eV": {"between the electrode's inner atoms": {"HSE06": 7.11, "LAK": 7.52, "r²SCAN": 7.09}}, "moving_its_O_to_the_nearer_interface_eV": {"HSE06": 2.37, "LAK": 2.44, "r²SCAN": 2.37}, "electron_barrier_of_the_clean_interface_eV": {"HSE06": 1.82, "LAK": 1.6, "r²SCAN": 1.45}, "agreement_of_the_functionals": {"formation_energy": "the same sign in all, with a spread of 0.34 eV, or 5% of its mean size"}, "relaxed_structure": {"HSE06": {"bonds_angstrom": {"Hf162": {"O154": 2.03, "O167": 2.1, "O146": 2.12, "O150": 2.13, "O168": 2.14, "O172": 2.16}, "Hf186": {"O202": 2.05, "O190": 2.08, "O196": 2.1, "O174": 2.11, "O192": 2.16, "O170": 2.29}, "Hf182": {"O190": 2.04, "O166": 2.05, "O195": 2.1, "O168": 2.12, "O198": 2.15, "O173": 2.22}}, "distances_across_the_vacancy_angstrom": {"Hf186–Hf182": {"now": 3.42, "clean": 3.29}, "Hf162–Hf182": {"now": 3.54, "clean": 3.38}, "Hf162–Hf186": {"now": 4.11, "clean": 3.91}}, "largest_move_of_a_host_atom_angstrom": {"within 5 Å": 0.18, "beyond": 0.39}, "near_atoms_angstrom": {"Hf162": [-0.97, 1.11, -1.55], "Hf186": [-0.04, -1.81, 1.19], "Hf182": [1.75, 1.07, 0.72], "O168": [0.5, 2.26, -0.5], "O190": [1.65, -0.71, 1.7], "O167": [-2.55, -0.02, -0.73], "O166": [2.59, 0.0, -0.82], "O154": [-0.87, -0.68, -2.51], "O198": [0.3, 1.85, 2.09], "O202": [-0.96, -0.62, 2.58], "O174": [-1.28, -2.6, -0.33], "O170": [1.34, -2.62, -0.44], "O172": [-2.15, 2.44, -0.32], "O150": [0.34, 1.94, -3.02], "Hf184": [-0.89, 3.31, 1.17], "Hf158": [2.62, -1.74, -1.92], "Hf159": [-2.65, -1.72, -1.89], "O173": [3.16, 2.43, -0.34], "O196": [1.2, -3.22, 2.1], "O192": [-1.42, -3.13, 2.19], "O195": [2.99, 1.89, 2.2], "O146": [-2.3, 1.92, -2.99]}}, "r²SCAN": {"bonds_angstrom": {"Hf162": {"O154": 2.04, "O167": 2.1, "O146": 2.12, "O150": 2.14, "O168": 2.14, "O172": 2.16}, "Hf186": {"O202": 2.04, "O190": 2.08, "O196": 2.1, "O174": 2.11, "O192": 2.16, "O170": 2.3}, "Hf182": {"O190": 2.03, "O166": 2.06, "O195": 2.09, "O168": 2.11, "O198": 2.15, "O173": 2.23}}, "distances_across_the_vacancy_angstrom": {"Hf186–Hf182": {"now": 3.42, "clean": 3.29}, "Hf162–Hf182": {"now": 3.52, "clean": 3.38}, "Hf162–Hf186": {"now": 4.08, "clean": 3.91}}, "largest_move_of_a_host_atom_angstrom": {"within 5 Å": 0.16, "beyond": 0.09}}, "r²SCAN's other form, which is the lowest in LAK": {"bonds_angstrom": {"Hf162": {"O154": 2.04, "O167": 2.1, "O168": 2.16, "O172": 2.17, "O150": 2.18, "O146": 2.31}, "Hf186": {"O202": 2.05, "O190": 2.08, "O174": 2.12, "O196": 2.18, "O192": 2.25, "O170": 2.31}, "Hf182": {"O190": 2.03, "O166": 2.05, "O168": 2.12, "O195": 2.17, "O198": 2.19, "O173": 2.27}}, "distances_across_the_vacancy_angstrom": {"Hf186–Hf182": {"now": 3.27, "clean": 3.29}, "Hf162–Hf182": {"now": 3.31, "clean": 3.38}, "Hf162–Hf186": {"now": 3.79, "clean": 3.91}}, "largest_move_of_a_host_atom_angstrom": {"within 5 Å": 0.11, "beyond": 0.06}}}, "other_minima_without_the_electronic_search": {"HSE06": [{"eV_higher": 0.04, "spin_in_the_oxide_muB": 1.0}, {"eV_higher": 0.08}]}, "electrons": {"HSE06": {"oxide_edges_nearest_the_defect_in_the_clean_stack_eV": {"valence": -4.01, "conduction": 1.67}, "those_edges_as_the_layer_of_defects_shifts_them_eV": {"valence": -4.25, "conduction": 1.43}, "peaks_that_it_adds_in_that_gap": [{"eV": -1.32, "state": "filled", "states_on_the_near_atoms": 0.9, "mostly_on": ["Hf186", "Hf162", "Hf182"]}, {"eV": 0.81, "state": "empty", "states_on_the_near_atoms": 0.8, "mostly_on": ["Hf186", "Hf182", "Hf162"]}], "bader_electrons_gained_by_the_electrode": 0.27, "bader_charges": {"Hf162": 2.62, "Hf186": 2.52, "Hf182": 2.52}, "their_changes_from_the_clean_stack": {"Hf162": -0.15, "Hf186": -0.25, "Hf182": -0.26}, "spin_on_the_near_atoms_muB": 0.9, "shift_of_the_oxide's_bands_eV_by_distance_from_that_interface": {"4 Å": -0.13, "7 Å": -0.24, "11 Å": -0.23, "14 Å": -0.12, "17 Å": -0.01}}, "LAK": {"oxide_edges_nearest_the_defect_in_the_clean_stack_eV": {"valence": -3.38, "conduction": 1.43}, "those_edges_as_the_layer_of_defects_shifts_them_eV": {"valence": -3.38, "conduction": 1.42}, "peaks_that_it_adds_in_that_gap": [{"eV": -0.49, "state": "filled", "states_on_the_near_atoms": 1.8, "mostly_on": ["Hf162", "Hf186", "Hf182"]}], "bader_electrons_gained_by_the_electrode": 0.0, "bader_charges": {"Hf162": 2.3, "Hf186": 2.42, "Hf182": 2.33}, "their_changes_from_the_clean_stack": {"Hf162": -0.48, "Hf186": -0.35, "Hf182": -0.45}, "spin_on_the_near_atoms_muB": 0.0, "shift_of_the_oxide's_bands_eV_by_distance_from_that_interface": {"4 Å": -0.01, "7 Å": 0.0, "11 Å": 0.0, "14 Å": 0.01, "17 Å": 0.0}}, "r²SCAN": {"oxide_edges_nearest_the_defect_in_the_clean_stack_eV": {"valence": -3.3, "conduction": 1.29}, "those_edges_as_the_layer_of_defects_shifts_them_eV": {"valence": -3.55, "conduction": 1.04}, "peaks_that_it_adds_in_that_gap": [{"eV": -1.09, "state": "filled", "states_on_the_near_atoms": 0.9, "mostly_on": ["Hf186", "Hf162", "Hf182"]}, {"eV": 0.45, "state": "empty", "states_on_the_near_atoms": 0.8, "mostly_on": ["Hf186", "Hf162", "Hf182"]}], "bader_electrons_gained_by_the_electrode": 0.25, "bader_charges": {"Hf162": 2.54, "Hf186": 2.48, "Hf182": 2.48}, "their_changes_from_the_clean_stack": {"Hf162": -0.18, "Hf186": -0.25, "Hf182": -0.24}, "spin_on_the_near_atoms_muB": 0.89, "shift_of_the_oxide's_bands_eV_by_distance_from_that_interface": {"4 Å": -0.1, "7 Å": -0.22, "11 Å": -0.24, "14 Å": -0.16, "17 Å": -0.07}}}, "run_times": ["search of the defect's forms with the learned potential PET-MAD, 3 runs (242 to 244 atoms): 221 to 1,014 s each on 16 vCPUs (AMD EPYC, Intel Xeon).", "relaxation with r²SCAN, 13 runs (243 to 244 atoms): 144 to 1,061 s each on 16 vCPUs (AMD EPYC, Intel Xeon).", "single point with r²SCAN, 8 runs (242 to 244 atoms): 370 to 2,318 s each on 32 vCPUs (AMD EPYC, Intel Xeon).", "relaxation with r²SCAN, 4 runs (242 atoms): 565 to 1,829 s each on 32 vCPUs (AMD EPYC, Intel Xeon).", "relaxations with a learned potential, and not DFT, 3 runs (242 to 244 atoms): 8 to 12 s each on one shared H100.", "single point with r²SCAN (242 atoms): 5,964 s on 60 vCPUs (Intel Xeon).", "single point with HSE06, 4 runs (243 to 244 atoms): 291 to 551 s each on one H200.", "relaxation with HSE06 (243 atoms): 44 s on one H200.", "relaxation with HSE06, 5 runs (242 atoms): 1,114 to 6,048 s each on 60 vCPUs (Intel Xeon).", "relaxation with HSE06, 2 runs (242 to 243 atoms): 33 to 73 s each on one H100.", "single point with HSE06, 2 runs (242 atoms): 333 to 420 s each on one H100.", "single point with LAK, 5 runs (242 to 244 atoms): 3,145 to 5,895 s each on 32 vCPUs (AMD EPYC, Intel Xeon).", "survey of an interstitial's places with the learned potential PET-MAD, 2 runs (244 atoms): 199 to 217 s each on 16 vCPUs (AMD EPYC).", "single point with PBEsol, 3 runs (243 to 244 atoms): 478 to 949 s each on 32 vCPUs (AMD EPYC)."]}